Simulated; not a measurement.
{"property": "migration barrier of a dopant or an impurity", "host": "W", "host_structure": "bcc", "guest": "Pd", "defect": "Pd on a site of W, paired with a vacancy of W", "definition": "The highest point of the lowest path that was found on which the guest can travel without end in at least one direction, counted from the defect's lowest form (a form is a relaxed local minimum). As for diffusion in equilibrium, the path needn't pass through that form, though a guest that starts there has to get out of it first. Only paths on which the vacancy stays within 4.5 Å of the guest's site count, so the path has any way that the vacancy needs round the guest as well as their exchange. It leaves out the energy to form the vacancy.", "method": "Plane-wave PAW DFT in our DFT code, on the host's r²SCAN lattice, with the supercell fixed and all atoms free. Forms were relaxed from many starts and joined by climbing-image elastic bands, in r²SCAN at 420 eV, in 128 sites with 2×2×2 k-points. In all it took 11 relaxations and 12 bands in r²SCAN. r²SCAN's barrier is from single points on the deciding structures, at 520 eV with 4×4×4 k-points. It has no spin polarisation. There is no zero-point, thermal, spin–orbit or added dispersion term.", "known_errors": "r²SCAN missed 10 measured activation energies of solutes in Cu and Al by 0.23 eV on average (at worst 0.56 too low). No other host was checked. The search can miss a lower form or path. A second one, with other random starts and twice the effort, moved 3 of 97 barriers by over 0.1 eV. VASP, on the same structures, came within 0.02 eV of 18 r²SCAN barriers of closed-shell defects in hosts with a gap, on average, and 0.11 at worst.", "migration_barrier_eV": {"r2SCAN": 1.92}, "r2SCAN_barrier_is_for_travel": "in all three dimensions", "highest_hop_in_which_the_guest_moves": {"top_over_the_lowest_form_eV": {"r2SCAN": 0.99}, "top_over_its_own_lower_end_in_r2SCAN_as_relaxed_eV": 0.86}, "diffusion_by_thermal_vacancies": {"about": "The activation energy is the formation energy, less the binding (positive if they attract), plus the migration barrier, all in r²SCAN.", "r2SCAN_vacancy_formation_eV": 3.67, "r2SCAN_binding_of_the_lowest_pair_eV": 0.64, "r2SCAN_activation_energy_eV": 4.94}, "directions": {"about": "These are r²SCAN's as relaxed, and those by extent count from form A. Directions and planes are in the conventional cell, and stand for their equivalents, which together may span more dimensions than one path does. All but the lowest had a lighter search, and so are upper bounds.", "r2SCAN_barriers_by_extent_of_travel_eV": {"in all three dimensions": 1.68}}, "path": {"about": "Structures and energies here are r²SCAN's as relaxed, before the final single points, and energies count from form A. A letter stands for all of a form's copies by symmetry, and a hop may be taken either way. Up to five of the lowest forms are listed, with those on the path. Other atoms than those named may lie well off their sites.", "forms": {"A": {"r2SCAN_energy_eV": 0.0, "is": "Pd on a site of W, with a site of W empty 2.7 Å from its own. Nearest to the guest are 10 W at 2.71 to 3.00 Å and 3 W at 3.27 Å."}, "B": {"r2SCAN_energy_eV": 0.66, "is": "Pd on a site of W, with a site of W empty 3.2 Å from its own. Nearest to the guest are 8 W at 2.73 to 2.82 Å and 5 W at 3.12 to 3.23 Å."}, "C": {"r2SCAN_energy_eV": 0.69, "is": "Pd on a site of W, with a site of W empty 4.5 Å from its own. Nearest to the guest are 8 W at 2.77 to 2.79 Å and 6 W at 3.12 to 3.15 Å."}}, "hops": [{"hop": 1, "between": ["A", "C"], "largest_moves": "W by 2.7 Å", "r2SCAN_energies_along_it_eV": [0.0, 0.39, 1.36, 1.68, 1.66, 1.64, 1.08, 0.69], "is_the_highest": true}, {"hop": 2, "between": ["A", "A"], "largest_moves": "Pd by 2.3 Å", "r2SCAN_energies_along_it_eV": [0.0, 0.16, 0.62, 0.86, 0.61, 0.16, 0.0]}], "a_sequence_of_hops_that_repeats": [1, 1, 2], "at_the_highest_saddle": "Nearest to the guest are 3 W at 2.64 to 2.67 Å and 8 W at 2.88 to 3.27 Å."}, "r2SCAN_as_relaxed_by_sites_in_the_supercell_eV": {"128": 1.68}, "structures": {"about": "The cells are the host's r²SCAN ones. The atoms are those within 4.5 Å of the guest, in Å from it, as r²SCAN relaxed them. The saddle needn't lie beside the lowest form.", "space_group": "Im-3m (229)", "conventional_cell_ang": [[3.169, 0.0, 0.0], [0.0, 3.169, 0.0], [0.0, 0.0, 3.169]], "supercell_ang": [[0.0, 12.676, 0.0], [12.676, 0.0, 0.0], [0.0, 0.0, -12.676]], "lowest_form": ["Pd 0.00 0.00 0.00", "W 1.48 1.48 1.73", "W -1.73 1.48 -1.48", "W 1.48 -1.73 -1.48", "W -1.71 1.47 1.70", "W 1.47 -1.71 1.70", "W -1.70 -1.71 -1.47", "W -1.70 -1.70 1.70", "W 2.99 -0.10 0.10", "W -0.10 2.99 0.10", "W -0.10 -0.10 -2.99", "W -0.12 -0.12 3.27", "W -3.27 -0.12 0.12", "W -0.12 -3.27 0.12", "W 3.03 3.03 0.12", "W -0.12 3.03 -3.03", "W 3.03 -0.12 -3.03", "W -0.12 3.04 3.29", "W -3.29 3.04 0.12", "W 3.04 -0.12 3.29", "W 3.04 -3.29 0.12", "W -3.29 -0.12 -3.04", "W -0.12 -3.29 -3.04"], "highest_saddle": ["Pd 0.00 0.00 0.00", "W 1.23 1.23 1.99", "W 1.26 -1.95 -1.31", "W -1.95 1.26 -1.31", "W -0.35 2.84 0.30", "W 2.84 -0.35 0.30", "W -0.31 -0.31 -2.86", "W -1.91 1.23 1.86", "W 1.23 -1.91 1.86", "W -1.89 -1.89 -1.28", "W 2.21 2.21 -0.31", "W -1.90 -1.90 1.86", "W -0.35 -0.35 3.45", "W -3.48 -0.34 0.29", "W -0.34 -3.48 0.29", "W -0.31 2.81 -2.84", "W 2.81 -0.31 -2.84", "W -0.35 2.83 3.47", "W 2.83 -0.35 3.47"]}, "warnings_in_any_run_including_those_set_aside": {"cutoff_below_recommended": "The cutoff of 420 eV is below the recommended 500 eV."}, "run_times": ["a stretch of the search, which is many r²SCAN relaxations and elastic bands, in our DFT code, 2 runs (127 atoms): 3,644 to 6,657 s each on 32 vCPUs (AMD EPYC).", "r²SCAN single point, at the higher cutoff and on the finer mesh, in our DFT code, 4 runs (127 atoms): 300 to 413 s each on 16 vCPUs (AMD EPYC).", "r²SCAN single point, at the higher cutoff and on the finer mesh, in our DFT code, 4 runs (127 atoms): 605 to 671 s each on 32 vCPUs (AMD EPYC, Intel Xeon).", "r²SCAN relaxation and single point of a cell without the pair, in our DFT code, 3 runs (127 to 128 atoms): 449 to 568 s each on 16 vCPUs (AMD EPYC).", "r²SCAN relaxation and single point of a cell without the pair, in our DFT code, 3 runs (127 to 128 atoms): 595 to 653 s each on 32 vCPUs (AMD EPYC)."]}